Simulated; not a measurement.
{"formula": "Ti4PdSi", "space_group": "P4/mcc", "property": "optical response and colour of a metal", "method": {"name": "r²SCAN", "program": "dft", "known_error": "In our tests on 21 metals, its reflectance near 633 nm missed the measured one by 4 percentage points in the median, but by 19 to 28 in copper, TiN and AuAl₂, and in an earlier test by 38 in VN."}, "notes": ["The spectrum is that of independent particles, without local fields or spin–orbit coupling. The free electrons' damping isn't calculated, but taken as 0.1 eV. The transitions between bands are smeared by 0.1 eV, and their lifetimes, which would smooth peaks and dips, are left out.", "A reflectance is a flat surface's at normal incidence, and the colour is that of its mirror reflection in daylight. They and ε are means over polarisations. The film is free-standing and has that mean ε, and the sunlight is AM1.5G. The sphere is far smaller than the wavelength, and a value for a range is a mean over photon energy.", "These are the figures of the magnetic order that is given, and can change much with that order. The plasma energy and colour can be far off if the moments are false.", "The lowest plasmon is taken as the first energy at which ε₁ rises through zero with an ε₂ under 2, or under 5 if that zero is sharp. The strongest peak of energy loss can lie far higher. Over 8 eV ε₁ often grazes zero, so the plasmon can be many eV wide, and another zero could have counted. Its energy hasn't been tested against measurement.", "The remaining notes are on the crystal's structure and ground state.", "r²SCAN can give a metal moments that are too large, or that the real one lacks, and can choose the wrong order."], "structure": {"cell": {"a": 6.193, "c": 5.09}, "sites": [["Ti", "8m", 0.1613, 0.3499, 0], ["Pd", "2a", 0, 0, 0.25], ["Si", "2c", 0.5, 0.5, 0.25]], "relaxed_in": "r²SCAN", "starting_structure": "a guess, made by putting other elements into a known structure and scaling its cell"}, "values": {"unscreened_plasma_energy_of_free_electrons_eV": 2.03, "least_unscreened_plasma_energy_over_polarisations_eV": 1.88, "polarisation_of_plasmon_and_onset": "along c", "lowest_plasmon_eV": 15.36, "interband_onset_eV": null, "reflectance_percent": {"450 nm": 50, "550 nm": 50, "633 nm": 56, "650 nm": 57}, "permittivity_at_633_nm": {"ε1": -2.3, "ε2": 19}, "interband_ε2": {"0.5 eV": 79, "0.75 eV": 49, "1 eV": 44, "1.25 eV": 35, "1.5 eV": 31, "2 eV": 19, "3 eV": 16, "5 eV": 8.1}, "plasmonic_quality_−ε1/ε2_at_633_nm": 0.12, "colour_CIELAB": {"L*": 77, "a*": 4, "b*": 1, "C*": 4}, "sunlight_absorbed_by_an_opaque_piece_percent": 42, "daylight_through_a_10_nm_film_percent": 26, "width_of_hyperbolic_range_eV": 0.0, "absorption_of_a_small_sphere_in_water_um2_per_um3": {"400 to 700 nm": 15, "700 to 1350 nm": 4.4}, "mean_interband_ε2_from_800_to_2500_nm": 45}, "ground_state": {"method": "r²SCAN", "program": "dft", "energy_above_hull_meV_per_atom": 90, "magnetic_order": "antiferromagnetic"}, "notes_on_the_results": {"notes": ["The free electrons' plasma energy is 2.03 eV (1.9 across c and 2.3 along c). The plasmon is given for light polarised along c, where the crystal conducts best. That polarisation's ε₁ first rises through zero at 0.71 eV, but with an ε₂ of 50 that is too damped to count as a plasmon. The lowest zero that is sharp, or has little loss, is the plasmon at 15.36 eV.", "For light polarised along c, the ε₂ of the transitions between bands is already over 1 at 0.3 eV, the lowest energy that is looked at, so no onset is given. A clear window, in which it stays under 1 just above the plasmon, is looked for only where the plasmon lies under 5 eV.", "The absorption of a small sphere of it in water has no strong, clear peak between 0.5 and 5 eV, but rises to 66 μm² per μm³ by 5 eV. The sphere's plasmon needs ε₁ near −3.5 and a small ε₂.", "From 5.64 eV to 6.42 eV, ε₁ is negative for one polarisation and positive for another, and that is the widest of several such stretches. But to count as hyperbolic it has to be larger in size than ε₂ in both, and no such range is 0.05 eV wide. Within that stretch it comes nearest at 6.20 eV, where ε is −1.6 + 6.9i across c and 1.8 + 7.4i along c."]}, "run_times": {"this_property": ["r²SCAN single point with independent-particle optics (12 atoms, 432 k-points, 180 bands, k·p interpolation between the k-points, spin-polarised): 1.9 min on 16 vCPUs (AMD EPYC)."]}}